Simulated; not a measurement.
{"formula": "ScFe8Al3", "space_group": "P3m1", "property": "Bader charges", "method": {"name": "r²SCAN, with Bader's analysis of the density", "program": "our DFT code", "known_error": "In our tests on over 100 crystals, our DFT code's and VASP's mean charges of an element differed by 0.01 e in the median, and by about 0.3 e at most, in perchlorates, where our DFT code's match a calculation with all the electrons."}, "notes": ["Sites are numbered by element in the order of the structure's list, and are given only where an element's atoms differ by 0.05 e or more.", "A Bader charge is not an oxidation state: in a salt it's usually smaller, and in an alloy it also counts how the atoms share the space.", "Our own script averages the atoms' charges, and gives any maximum of the density on a bond between two like atoms of a non-metal or metalloid to those atoms.", "Electrons between the atoms, as in an electride, count as an atom's unless the density has a maximum there.", "The remaining notes are on the crystal's structure and ground state.", "r²SCAN puts the magnetic metals Cr, Fe and Co too low in energy beside many of their compounds, so one that has been made can seem unstable, most of all where that element is among its competing phases.", "r²SCAN can give a metal moments that are too large, or that the real one lacks, and can choose the wrong order."], "caution": "The crystal's structure or ground state is in some doubt; see the notes after the results.", "structure": {"cell": {"a": 4.862, "c": 7.76}, "sites": [["Sc", "1a", 0, 0, 0], ["Fe", "1b", "1/3", "2/3", 0.0637], ["Fe", "1b", "1/3", "2/3", 0.5624], ["Fe", "3d", 0.1642, 0.8358, 0.3213], ["Fe", "3d", 0.5049, 0.4951, 0.8096], ["Al", "1a", 0, 0, 0.6226], ["Al", "1c", "2/3", "1/3", 0.1353], ["Al", "1c", "2/3", "1/3", 0.4999]], "relaxed_in": "r²SCAN", "starting_structure": "a calculated one from the Alexandria database"}, "values": {"mean_charges_e": {"Sc": 1.49, "Fe": -0.54, "Al": 0.96}, "charges_of_unlike_sites_e": {"Fe1": -0.46, "Fe2": -0.43, "Fe3": -0.6, "Fe4": -0.56, "Al1": 0.99, "Al2": 0.83, "Al3": 1.05}, "mean_basin_volumes_Å3": {"Sc": 10.3, "Fe": 14.4, "Al": 11.1}}, "ground_state": {"method": "r²SCAN", "program": "our DFT code", "energy_above_hull_meV_per_atom": 134, "magnetic_order": "antiferromagnetic", "kind_of_order_is_decided_in_this_method": false}, "notes_on_the_results": {"notes": ["The remaining notes are on the crystal's structure and ground state.", "The magnetic order is undecided, since the lowest states are too close to rank with confidence."]}, "run_times": {"this_property": ["Our DFT code, r²SCAN single point with Bader charges (24 atoms, 400 k-points, spin-polarised): 2.9 min on 16 vCPUs (Intel Xeon)."]}}